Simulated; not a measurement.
{"formula": "Ba2PdZn2", "space_group": "C2/m", "property": "orbital make-up of the electronic states", "method": {"name": "r²SCAN, with Löwdin's projections of the states", "program": "our DFT code", "known_error": "In our tests on 61 crystals, our DFT code and VASP agreed within 0.05 eV on a centre and 1 point on a share nine times in ten, but another choice of orbitals often changes a share by 10 to 60% of itself, and typically moves a centre by 0.1 eV, or by 0.3 for an early metal's d and 0.7 for a metal's p."}, "notes": ["Our DFT code projects the states on free atoms' orbitals, made orthogonal by Löwdin's method, and our own script averages over energy, so counts and shares are approximate.", "A shell's centre is the mean energy of the middle 80% of its filled states, over all its element's atoms, and its marks are the means around their 10% and 90% points. Its count includes its share of the bonds, so a formally empty shell has one too.", "In our tests against measurement (in arXiv:1505.05245 and arXiv:2007.11150), r²SCAN put the d states of Zn and Cd 1.6 to 3.2 eV too high.", "Energies are from the Fermi level, and states are counted down to −12 eV, or −17 for Ba 5p and Zn 3d. A shell may have gaps between its marks, so its centre is a mean and needn't be a level. Weight in a distant band can pull a mark far out, and the centre too.", "Densities of states are of both spins, and are converged to about 5%, except beside narrow peaks and in dips. Those at the Fermi level are averaged over about 0.1 eV, so beside a steep edge they take in its tail.", "The rest of the states lies in shells that aren't named, such as most elements' outer s, or in no orbital, as between the atoms. Most metals' empty p shells aren't projected on, so their neighbours' counts and shares take in part of that weight.", "The empty d shell of Ba is projected on for the shares, and not for the counts.", "The d shell of Ba is wide enough to take in part of the neighbours' states, so its weight at the Fermi level can be too high.", "These states are calculated without spin–orbit coupling, which would split Ba 5p."], "values": {"filled_shells": {"Ba 5p": {"electrons_per_atom": 6.0, "centre_eV": -14.13, "lower_mark_eV": -14.4, "upper_mark_eV": -13.9}, "Pd 4d": {"electrons_per_atom": 9.7, "centre_eV": -2.89, "lower_mark_eV": -3.8, "upper_mark_eV": -2.5}, "Zn 3d": {"electrons_per_atom": 10.0, "centre_eV": -7.43, "lower_mark_eV": -7.6, "upper_mark_eV": -7.3}}, "states_at_the_fermi_level_per_eV_per_atom": 0.6, "mean_states_per_eV_per_atom_in_ranges_from_the_fermi_level": {"−1.5 to 0 eV": 0.41, "−0.3 to 0 eV": 0.51, "0 to 0.3 eV": 0.73, "0 to 1.5 eV": 0.96}, "shares_at_the_fermi_level_percent": {"Ba 5d": 57, "Pd 4d": 4, "the rest": 39}, "states_at_the_fermi_level_per_eV_per_atom_of_its_element": {"Ba 5d": 0.85, "Pd 4d": 0.11, "Zn 3d": 0.005}}, "structure": {"cell": {"a": 12.123, "b": 4.428, "c": 12.264, "beta": 113.3}, "sites": [["Ba", "4i", 0.0889, 0, 0.3889], ["Ba", "4i", 0.2992, 0, 0.8654], ["Pd", "4i", 0.4274, 0, 0.1807], ["Zn", "4i", 0.0364, 0, 0.9099], ["Zn", "4i", 0.3742, 0, 0.3657]], "relaxed_in": "r²SCAN", "starting_structure": "a calculated one from the Alexandria database"}, "ground_state": {"method": "r²SCAN", "program": "our DFT code", "energy_above_hull_meV_per_atom": 30, "magnetic_order": "none"}, "notes_on_the_results": {"notes": ["Within 1.5 eV of the Fermi level the density of states, per eV and atom and averaged over about 0.1 eV, is highest (1.15) at +1.20 eV. Within 1.5 eV of the Fermi level it is lowest (0.21) at −1.15 eV."]}, "run_times": {"this_property": ["Our DFT code, r²SCAN single point with density of states, 2 runs (10 atoms, 9×9×9 k-mesh, 16×16×16 k-mesh for the density of states): 2.5 to 2.8 min each on 16 vCPUs (AMD EPYC).", "Of these, the runs added for the analysis of the shells (methods run: r²SCAN) used 40 vCPU-minutes.", "Of these, the runs added for the analysis of the Fermi level (methods run: r²SCAN) used 45 vCPU-minutes.", "A calculation may also rest on runs that weren't added for it."]}}